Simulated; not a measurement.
{"formula": "CsRb(N3)2", "space_group": "I422", "property": "orbital make-up of the electronic states", "method": {"name": "r²SCAN, with Löwdin's projections of the states", "program": "our DFT code", "known_error": "In our tests on 61 crystals, our DFT code and VASP agreed within 0.05 eV on a centre and 1 point on a share nine times in ten, but another choice of orbitals often changes a share by 10 to 60% of itself, and typically moves a centre by 0.1 eV, or by 0.3 for an early metal's d and 0.7 for a metal's p."}, "notes": ["Our DFT code projects the states on free atoms' orbitals, made orthogonal by Löwdin's method, and our own script averages over energy, so counts and shares are approximate.", "A shell's centre is the mean energy of the middle 80% of its filled states, over all its element's atoms, and its marks are the means around their 10% and 90% points. Its count includes its share of the bonds, so a formally empty shell has one too.", "What a shell has below the lowest energy that is counted, as in the 2s bands of N, O and F, is left out, so its count can be short.", "Energies are from the valence-band top, and states are counted down to −12 eV, or −17 for Cs 5p and Rb 4p. A shell may have gaps between its marks, so its centre is a mean and needn't be a level. Weight in a distant band can pull a mark far out, and the centre too.", "The shares of the highest filled and the lowest empty state are means over any states that are degenerate with them. Those within 0.3 eV can differ, since a flatter band nearby can outweigh that state.", "The empty d shell of Cs isn't projected on, so the other atoms' shares take in part of that weight.", "These states are calculated without spin–orbit coupling, which would split Cs 5p and Rb 4p.", "The remaining notes are on the crystal's structure and ground state.", "r²SCAN makes azides too stable beside N₂. So an azide can seem stable though the real one would release energy by giving off N₂.", "The gap in r²SCAN is typically 20 to 30% too narrow, by our tests."], "caution": "Some of these results are doubtful; see the notes after them.", "values": {"filled_shells": {"Cs 5p": {"electrons_per_atom": 6.0, "centre_eV": -6.93, "lower_mark_eV": -7.4, "upper_mark_eV": -5.6}, "Rb 4p": {"electrons_per_atom": 6.0, "centre_eV": -9.89, "lower_mark_eV": -9.9, "upper_mark_eV": -9.7}, "N 2p": {"electrons_per_atom": 3.3, "centre_eV": -3.86, "lower_mark_eV": -7.0, "upper_mark_eV": -0.2}}, "shares_within_0.3_eV_of_the_valence_band_top_percent": {"N 2p": 97, "the rest": 3}, "shares_within_0.3_eV_of_the_conduction_band_bottom_percent": {"N 2p": 49, "the rest": 51}, "shares_of_the_highest_filled_state_percent": {"N 2p": 99, "the rest": 1}, "shares_of_the_lowest_empty_state_percent": {"N 2p": 50, "the rest": 50}}, "structure": {"cell": {"a": 6.459, "c": 7.816}, "sites": [["Cs", "2a", 0, 0, 0], ["Rb", "2b", 0, 0, 0.5], ["N", "4d", 0, 0.5, 0.25], ["N", "8j", 0.3711, 0.8711, 0.25]], "relaxed_in": "r²SCAN", "starting_structure": "a calculated one from the Open Quantum Materials Database"}, "ground_state": {"method": "r²SCAN", "program": "our DFT code", "energy_above_hull_meV_per_atom": 7, "magnetic_order": "none"}, "notes_on_the_results": {"notes": ["The highest energy at which Cs 5p holds most of the states is −7.02 eV, and the next band begins 0.20 eV above that. The highest energy at which Rb 4p holds most of the states is −9.82 eV, and the next band begins 2.30 eV above that.", "The rest of the states lies in shells that aren't named, such as most elements' outer s, or in no orbital, as between the atoms. At the conduction-band bottom it is so large that the named shells are a poor description. Most metals' empty p shells aren't projected on, so their neighbours' counts and shares take in part of that weight."]}, "run_times": {"this_property": ["Our DFT code, r²SCAN single point with density of states (8 atoms, 6×6×6 k-mesh, 12×12×12 k-mesh for the density of states): 6 s on 16 vCPUs (AMD EPYC)."]}}